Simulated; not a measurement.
{"molecule": "LaH2(NH2)", "what": "How amidodihydridolanthanum ionises, takes up an electron and breaks into ions, in the gas", "formula": "H4LaN", "ligands": {"NH2": "amido"}, "about": "Each species is calculated as one molecule in vacuum, in its lowest form found. Molecules are chosen to fill series, and some have never been made.", "series": ["The ions of MH2(NH2), in the gas", "The ions of La(NH2)X2, in the gas", "The ions of LaH2X, in the gas", "The ions of LaH₃₋ₙ(NH2)ₙ, in the gas", "Ions by the loss of H from MH2(NH2), in the gas", "Ions by the loss of X from La(NH2)X2, in the gas", "Ions by the loss of H from LaH2X, in the gas", "Ions by the loss of NH2 from MH2(NH2), in the gas", "Ions by the loss of NH2 from La(NH2)X2, in the gas", "Ions by the loss of X from LaH2X, in the gas"], "method": {"program": "PySCF 2.15.1, with density fitting. Our own code converges most of its orbitals, by direct minimisation, moves the atoms, and does some of its sums in a faster order.", "structures": "Relaxed in ωB97X-D3(BJ) and def2-TZVP (def2-SVP on C and H past 12 atoms), with core potentials beyond Kr, and with diffuse s and p functions for an anion. Differences of its forces gave the harmonic vibrations. Hirshfeld's charges and spins rest on spherical, spin-restricted Hartree–Fock atoms in their ground configurations, with fractional fillings.", "search": "A neutral's shapes, conformers and spins were searched with the learned potential OrbMol-v2, and then with DFT. Each ion was relaxed in its likely spins, first in def2-SVP, from the neutral's structure, from forms that the potential proposed and, with up to 8 atoms, from stretched and bent ones. It's the lowest form that any start reached, even if its bonds changed. Other isomers weren't searched for, and may lie lower.", "energies": "Differences of single points on those structures, with all electrons and scalar relativity (X2C), in x2c-TZVPPall with diffuse s, p and d functions (on H, x2c-TZVPall with a diffuse s). Each electronic state is the lowest found in ωB97X-D3(BJ), and the other methods start from it. Open shells are unrestricted, and so is a singlet where that was found to lower it. The main method is ωB97M-V, whose VV10 term is added after convergence, and B2GP-PLYP is a double hybrid. Each species has the spin that is lowest in ωB97M-V, unless all three other functionals put another lower. PBE0, and r²SCAN more so, tend to spread a hole or an extra electron too widely, which makes such ions too stable. An anion counts only if it holds its electron, in ωB97M-V and at its own structure, since the energy of one that doesn't depends on the basis.", "CCSD(T)": "On BHandHLYP's determinant of the same state, in x2c-QZVPPall with diffuse s to f functions (on H, x2c-TZVPPall with diffuse s and p). The empty orbitals are cut to the natural ones with fillings over about 10⁻⁴, and MP2 adds the rest. The valence is correlated, with the outer core of groups 1 to 12 and the filled d shell of groups 13 and 14. It isn't extrapolated to a complete basis.", "shared_terms": "Every method's value includes the same spin–orbit shift, from two-component X2C with Boettger's screening, in a split-valence basis, with 30% exact and 70% non-collinear Slater exchange, whose spin part is scaled where a transition metal's spin would otherwise change. In tests that scaling itself lowered a state by up to 0.14 eV (2% of an ionisation energy), and which states had it isn't recorded. The shift can also miss much of a degenerate level's lowering, which matters most in small radicals of heavy metals. Adiabatic values and thresholds are for 0 K, with the same unscaled zero-point energies. Vertical ones have none. An affinity is positive where the anion lies below the neutral.", "neutrals_whose_search_was_refined_in_PBE0-D3(BJ)_in_dft": ["LaH2(NH2)", "LaH2", "NH2"]}, "checks_against_measurements": ["On 24 measured vertical ionisation energies of transition metals' compounds (d⁰ and d¹⁰ halides and oxides, metallocenes and two carbonyls), ωB97M-V is off by a mean of 0.22 eV (2.3%), which passes the limit of 5% that was set beforehand, as do its trends. It had no case like this one, so this counts as unchecked.", "On 23 measured adiabatic ionisation energies of transition metals' compounds (small oxides, carbonyls, Cp compounds and three monofluorides), ωB97M-V is off by a mean of 0.22 eV (2.9%), which passes the limit of 5% that was set beforehand, as do its trends. It had no case like this one, so this counts as unchecked.", "On 36 measured adiabatic electron affinities of transition metals' compounds (mostly oxides and carbonyls, with only two halides), ωB97M-V is off by a mean of 0.20 eV (9.8%), which passes the limit of 12% that was set beforehand, as do its trends. It had no case like this one, so this counts as unchecked.", "On 14 measured vertical detachment energies (two thirds of them of metal halides' closed-shell anions), ωB97M-V is off by a mean of 0.13 eV (2.7%), but that is too few to judge. It gave no value for 1 more. Its mean signed error is -2.0%, and its largest is 0.22 eV. Its differences between related molecules are 17% off, and 5 of the 5 that are clearly not zero have the right sign. The other methods' mean errors are PBE0-D3(BJ) 11.1% on 14, r²SCAN-D4 15.0% on 14, B2GP-PLYP-D3(BJ) 5.4% on 14, CCSD(T) 1.2% on 14.", "On 16 measured thresholds of dissociative ionisation (of halomethanes, three hydrides and three carbonyls), ωB97M-V is off by a mean of 0.25 eV (2.1%), which passes the limit of 3% that was set beforehand, as do its trends. It had no case like this one, so this counts as unchecked.", "Vertical affinities and the other thresholds have no check of their own."], "check_of_the_search": "120 of these molecules, of up to 25 atoms, were drawn at random and calculated again from other starts, with twice the search. Of 63 main-group ones, 59 kept their ionisation energies and adiabatic affinity within 0.05 eV (about 0.5% of an ionisation energy), and in 1 a value changed by over 0.2 eV or only one search found the ion. Of 57 with a transition metal, 54 kept their ionisation energies and adiabatic affinity within 0.05 eV (about 0.5% of an ionisation energy), and in none a value changed by over 0.2 eV or only one search found the ion.", "check_in_a_second_code": "Psi4 1.11 repeated ωB97M-V's single points for 56 small molecules drawn at random, from its own first guess and with no search for the electronic state. Of 99 adiabatic ionisation energies and affinities, 88 agree within 0.02 eV (about 0.2% of an ionisation energy, or 1% of an affinity), and 9 differ by over 0.1 eV. In 8 of those Psi4's total energies are the higher, as they would be if it stopped in a higher state. The median difference is 0.3 meV. ", "ionisation": {"vertical_ionisation_energy": {"eV": {"ωB97M-V": 8.64, "PBE0-D3(BJ)": 8.31, "r²SCAN-D4": 8.13, "B2GP-PLYP-D3(BJ)": 8.43, "CCSD(T)": 8.53}, "agreement": "They agree on its sign, and span 0.51 eV (6% of ωB97M-V's).", "of_which_eV": {"spin–orbit": 0.0}}, "adiabatic_ionisation_energy": {"the_ion_is": "rearranged", "eV": {"ωB97M-V": 6.5, "PBE0-D3(BJ)": 6.33, "r²SCAN-D4": 6.36, "B2GP-PLYP-D3(BJ)": 6.33, "CCSD(T)": 6.43}, "agreement": "They agree on its sign, and span 0.17 eV (3% of ωB97M-V's).", "of_which_eV": {"zero-point": 0.26, "spin–orbit": 0.0}}, "the_ion's_relaxation_from_the_neutral's_structure_in_ωB97M-V_eV": -2.39, "the_orbital_that_is_emptied_in_ωB97M-V": {"percent_on": {"H 1s": 71, "La 5d": 22, "beyond the free atoms' filled and partly filled shells": 4}, "rms_radius_Å": 2.0, "without_that_electron_it_is_a": "doublet"}, "notes": ["LaH2(NH2)⁺ has 1 new N–H contact at a bonding distance (1.02 Å).", "A spectrum is unlikely to show the adiabatic value, since that form is so unlike the neutral, and a barrier may lie between them.", "In the search's def2-SVP, the lowest form with the neutral's bonds is a doublet 2.0 eV higher, which may not be a minimum."]}, "attachment": {"vertical_electron_affinity": {"eV": {"ωB97M-V": 0.37, "PBE0-D3(BJ)": 0.54, "r²SCAN-D4": 0.57, "B2GP-PLYP-D3(BJ)": 0.47, "CCSD(T)": 0.51}, "agreement": "They agree on its sign, and span 0.20 eV (54% of ωB97M-V's).", "of_which_eV": {"spin–orbit": 0.0}}, "adiabatic_electron_affinity": {"eV": {"ωB97M-V": 0.48, "PBE0-D3(BJ)": 0.62, "r²SCAN-D4": 0.65, "B2GP-PLYP-D3(BJ)": 0.59, "CCSD(T)": 0.64}, "agreement": "They agree on its sign, and span 0.17 eV (35% of ωB97M-V's).", "of_which_eV": {"zero-point": 0.05, "spin–orbit": 0.0}}, "anion's_vertical_detachment_energy": {"eV": {"ωB97M-V": 0.57, "PBE0-D3(BJ)": 0.72, "r²SCAN-D4": 0.72, "B2GP-PLYP-D3(BJ)": 0.66, "CCSD(T)": 0.71}, "agreement": "They agree on its sign, and span 0.15 eV (26% of ωB97M-V's).", "of_which_eV": {"spin–orbit": 0.0}}, "the_ion's_relaxation_from_the_neutral's_structure_in_ωB97M-V_eV": -0.06, "the_extra_electron's_orbital_in_the_relaxed_anion_in_ωB97M-V": {"percent_on": {"La 6s": 35, "La 5d": 28, "beyond the free atoms' filled and partly filled shells": 33}, "rms_radius_Å": 3.0, "without_that_electron_it_is_a": "singlet"}}, "breaking": {"a_threshold_is": "The least energy that an electron has to bring, for two parts at rest in their lowest forms. An ion can appear later than that, since no barrier or rate of breaking is calculated, and attachment happens only at the molecule's resonances, which aren't calculated either. A negative threshold means that the step gives out energy. To break a bond into neutrals or an ion pair, an electron usually has to excite the molecule first, which can take several eV more than the energy given. Only the breaks that are listed were calculated, and another, such as one within a ligand or the loss of H2 or HX, may need less.", "breaks": [{"parts": [{"species": "LaH(NH2)", "name": "amidohydridolanthanum", "spins": {"LaH(NH2)": "doublet", "LaH(NH2)⁺": "singlet", "LaH(NH2)⁻": "singlet"}, "in_ωB97M-V_eV": {"adiabatic ionisation energy": 5.09, "adiabatic electron affinity": 0.7}}, {"species": "H", "name": "hydrogen atom", "spins": {"H": "doublet", "H⁺": "singlet", "H⁻": "singlet"}, "in_ωB97M-V_eV": {"adiabatic ionisation energy": 13.45, "adiabatic electron affinity": 0.76}}], "thresholds": [{"bond dissociation energy at 0 K": "LaH2(NH2) → LaH(NH2) + H", "eV": {"ωB97M-V": 3.05, "PBE0-D3(BJ)": 2.81, "r²SCAN-D4": 2.85, "B2GP-PLYP-D3(BJ)": 2.82, "CCSD(T)": 2.93}, "agreement": "They agree on its sign, and span 0.24 eV (8% of ωB97M-V's).", "of_which_eV": {"zero-point": -0.13, "spin–orbit": 0.02}}, {"dissociative ionisation": "e⁻ + LaH2(NH2) → LaH(NH2)⁺ + H + 2 e⁻", "eV": {"ωB97M-V": 8.14, "PBE0-D3(BJ)": 8.01, "r²SCAN-D4": 8.04, "B2GP-PLYP-D3(BJ)": 8.01, "CCSD(T)": 8.1}, "agreement": "They agree on its sign, and span 0.13 eV (2% of ωB97M-V's).", "of_which_eV": {"zero-point": -0.1, "spin–orbit": 0.0}, "dissociation_energy_of_LaH2(NH2)⁺_into_these_in_ωB97M-V_eV": 1.64}, {"dissociative ionisation": "e⁻ + LaH2(NH2) → LaH(NH2) + H⁺ + 2 e⁻", "eV": {"ωB97M-V": 16.5, "PBE0-D3(BJ)": 16.45, "r²SCAN-D4": 16.46, "B2GP-PLYP-D3(BJ)": 16.39, "CCSD(T)": 16.53}, "agreement": "They agree on its sign, and span 0.14 eV (1% of ωB97M-V's).", "of_which_eV": {"zero-point": -0.13, "spin–orbit": 0.02}, "dissociation_energy_of_LaH2(NH2)⁺_into_these_in_ωB97M-V_eV": 10.0}, {"dissociative attachment": "e⁻ + LaH2(NH2) → LaH(NH2)⁻ + H", "eV": {"ωB97M-V": 2.34, "PBE0-D3(BJ)": 2.18, "r²SCAN-D4": 2.32, "B2GP-PLYP-D3(BJ)": 2.11, "CCSD(T)": 2.02}, "agreement": "They agree on its sign, and span 0.32 eV (14% of ωB97M-V's).", "of_which_eV": {"zero-point": -0.17, "spin–orbit": -0.02}, "dissociation_energy_of_LaH2(NH2)⁻_into_these_in_ωB97M-V_eV": 2.82}, {"dissociative attachment": "e⁻ + LaH2(NH2) → LaH(NH2) + H⁻", "eV": {"ωB97M-V": 2.28, "PBE0-D3(BJ)": 2.23, "r²SCAN-D4": 2.17, "B2GP-PLYP-D3(BJ)": 2.31, "CCSD(T)": 2.21}, "agreement": "They agree on its sign, and span 0.14 eV (6% of ωB97M-V's).", "of_which_eV": {"zero-point": -0.13, "spin–orbit": 0.02}, "dissociation_energy_of_LaH2(NH2)⁻_into_these_in_ωB97M-V_eV": 2.76}, {"ion pair": "e⁻ + LaH2(NH2) → LaH(NH2)⁺ + H⁻ + e⁻", "eV": {"ωB97M-V": 7.37, "PBE0-D3(BJ)": 7.42, "r²SCAN-D4": 7.36, "B2GP-PLYP-D3(BJ)": 7.5, "CCSD(T)": 7.38}, "agreement": "They agree on its sign, and span 0.14 eV (2% of ωB97M-V's).", "of_which_eV": {"zero-point": -0.1, "spin–orbit": 0.0}}]}, {"parts": [{"species": "LaH2", "name": "lanthanum dihydride", "spins": {"LaH2": "doublet"}, "notes": ["Its ions weren't calculated here."]}, {"species": "NH2", "name": "amino radical", "spins": {"NH2": "doublet", "NH2⁺": "triplet", "NH2⁻": "singlet"}, "in_ωB97M-V_eV": {"adiabatic ionisation energy": 11.11, "adiabatic electron affinity": 0.67}}], "thresholds": [{"bond dissociation energy at 0 K": "LaH2(NH2) → LaH2 + NH2", "eV": {"ωB97M-V": 4.27, "PBE0-D3(BJ)": 4.05, "r²SCAN-D4": 3.97, "B2GP-PLYP-D3(BJ)": 4.15, "CCSD(T)": 4.18}, "agreement": "They agree on its sign, and span 0.30 eV (7% of ωB97M-V's).", "of_which_eV": {"zero-point": -0.15, "spin–orbit": 0.01}}, {"dissociative ionisation": "e⁻ + LaH2(NH2) → LaH2 + NH2⁺ + 2 e⁻", "eV": {"ωB97M-V": 15.37, "PBE0-D3(BJ)": 15.15, "r²SCAN-D4": 15.05, "B2GP-PLYP-D3(BJ)": 15.23, "CCSD(T)": 15.31}, "agreement": "They agree on its sign, and span 0.32 eV (2% of ωB97M-V's).", "of_which_eV": {"zero-point": -0.21, "spin–orbit": 0.01}, "dissociation_energy_of_LaH2(NH2)⁺_into_these_in_ωB97M-V_eV": 8.87}, {"dissociative attachment": "e⁻ + LaH2(NH2) → LaH2 + NH2⁻", "eV": {"ωB97M-V": 3.6, "PBE0-D3(BJ)": 3.51, "r²SCAN-D4": 3.44, "B2GP-PLYP-D3(BJ)": 3.5, "CCSD(T)": 3.46}, "agreement": "They agree on its sign, and span 0.16 eV (4% of ωB97M-V's).", "of_which_eV": {"zero-point": -0.16, "spin–orbit": 0.01}, "dissociation_energy_of_LaH2(NH2)⁻_into_these_in_ωB97M-V_eV": 4.07}]}], "notes": ["Some or all of the channels that give an ion of LaH2 are missing here, and they may need much less than those given."]}, "structures": [{"species": "LaH2(NH2)", "spin": "singlet", "in_ωB97X-D3(BJ)": {"parts": [{"part": "La", "count": 1, "Hirshfeld_charge_e": 0.87}, {"part": "H", "count": 2, "distances_Å": {"La–H": 2.16}, "Hirshfeld_charge_e": -0.29}, {"part": "NH2", "count": 1, "distances_Å": {"La–N": 2.268}, "Hirshfeld_charge_e": -0.28}], "angles_degrees": {"H–La–H": [119], "H–La–N": [115]}, "zero_point_energy_eV": 0.877, "harmonic_wavenumbers_cm⁻¹": "162 247 338 448 486 522 565 1319 1367 1553 3524 3608", "atoms_Å": "La 0.000 0.000 0.000; H -0.425 -2.110 -0.176; H -0.187 1.240 -1.759; N -0.662 0.964 1.943; H -0.841 1.951 2.098; H -0.943 0.483 2.792"}}, {"species": "LaH2(NH2)⁺", "spin": "doublet", "⟨S²⟩_in_ωB97M-V": 0.75, "starts_relaxed": {"by the learned potential": 22, "by DFT": 9}, "in_ωB97X-D3(BJ)": {"parts": [{"part": "La", "count": 1, "Hirshfeld_charge_e": 0.93, "Hirshfeld_spin": 0.98}, {"part": "H", "count": 1, "distances_Å": {"La–H": 2.055}, "Hirshfeld_charge_e": -0.23, "Hirshfeld_spin": 0.0}, {"part": "H", "count": 1, "distances_Å": {"La–H": 3.084}, "Hirshfeld_charge_e": 0.17, "Hirshfeld_spin": 0.0}, {"part": "NH2", "count": 1, "distances_Å": {"La–N": 2.593}, "Hirshfeld_charge_e": 0.13, "Hirshfeld_spin": 0.01}], "angles_degrees": {"H–La–H": [73], "H–La–N": [18, 79]}, "zero_point_energy_eV": 1.136, "harmonic_wavenumbers_cm⁻¹": "28i 254 332 491 545 1300 1515 1653 1659 3464 3547 3571", "atoms_Å": "La 0.000 0.000 0.000; H 1.680 -1.172 0.169; H 2.311 1.863 0.837; N 1.538 1.535 1.415; H 1.187 2.350 1.914; H 1.964 0.928 2.115"}}, {"species": "LaH2(NH2)⁻", "spin": "doublet", "⟨S²⟩_in_ωB97M-V": 0.75, "starts_relaxed": {"by the learned potential": 22, "by DFT": 7}, "in_ωB97X-D3(BJ)": {"parts": [{"part": "La", "count": 1, "Hirshfeld_charge_e": 0.01, "Hirshfeld_spin": 0.97}, {"part": "H", "count": 2, "distances_Å": {"La–H": 2.225}, "Hirshfeld_charge_e": -0.32, "Hirshfeld_spin": 0.01}, {"part": "NH2", "count": 1, "distances_Å": {"La–N": 2.32}, "Hirshfeld_charge_e": -0.36, "Hirshfeld_spin": 0.01}], "angles_degrees": {"H–La–H": [112], "H–La–N": [108]}, "zero_point_energy_eV": 0.824, "harmonic_wavenumbers_cm⁻¹": "124 226 285 376 380 416 472 1152 1196 1540 3521 3610", "atoms_Å": "La 0.000 0.000 0.000; H -0.880 -2.007 -0.383; H -0.532 1.463 -1.587; N -0.859 0.781 2.008; H -0.986 1.750 2.281; H -1.150 0.215 2.799"}}], "run_times": ["ωB97X-D3(BJ) relaxations of a neutral species, with its vibrations, and its single points in four functionals and with spin–orbit coupling, and its ions at that structure, its Hartree–Fock orbitals and its dipole in small fields, in PySCF, 4 runs (1 to 6 atoms): 6 to 394 s each on 4 vCPUs (AMD EPYC, Intel Xeon).", "CCSD(T) in a quadruple-zeta basis, in PySCF, 13 runs (1 to 6 atoms): 4 to 491 s each on 4 vCPUs (AMD EPYC, Intel Xeon).", "search over the ions' shapes, conformers and spins, with the learned potential OrbMol-v2, 3 runs (3 to 6 atoms): 16 to 32 s each on 4 vCPUs (AMD EPYC).", "ωB97X-D3(BJ) relaxations of a cation, with its vibrations, and its single points in four functionals and with spin–orbit coupling, in PySCF, 4 runs (1 to 6 atoms): 4 to 466 s each on 4 vCPUs (AMD EPYC).", "ωB97X-D3(BJ) relaxations of an anion, with its vibrations, and its single points in four functionals and with spin–orbit coupling, in PySCF, 4 runs (1 to 6 atoms): 4 to 442 s each on 4 vCPUs (AMD EPYC).", "search over shapes, conformers and spins, with the learned potential OrbMol-v2 (5 atoms): 16 s on 4 vCPUs (AMD EPYC).", "ωB97X-D3(BJ) relaxations of a neutral species, with its vibrations, and its single points in four functionals and with spin–orbit coupling, in PySCF (3 atoms): 55 s on 4 vCPUs (AMD EPYC)."]}